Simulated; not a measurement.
{"formula": "Sm6US12", "space_group": "R-3", "property": "effective masses", "method": {"name": "r²SCAN+rVV10 without spin–orbit coupling or phonons, as the bare bands' conductivity masses, averaged over each edge's carriers at 300 K", "program": "Our DFT code and BoltzTraP2 26.3.1"}, "notes": ["A carrier's mass is the harmonic mean over directions.", "The distance to the next band is the least at one k-point, among the states within 0.1 eV of the edge.", "A density-of-states mass gives the effective density of states at 300 K, and can lie under the conductivity mass where a band isn't parabolic.", "Real 4f levels, which are left out, can lie within the gap, and then take the place of a band edge.", "Values are capped at 50 mₑ. A heavier mass is only rough, and the interpolation's noise can make it far too light.", "In reality an actinide's 5f bands are much changed by spin–orbit coupling and by correlation, which are left out, so the figures for any edge that is made of them are only a rough guide.", "Coordinates of k are in the reciprocal axes of the conventional cell.", "The remaining notes are on the crystal's structure and ground state.", "Sm is calculated as trivalent, with its 4f electrons held in the core, so their moment and levels are left out. Its PAW file is pslibrary's, regenerated with an added f projector that was set by agreement with VASP.", "Sm's empty 4f level may really lie below the conduction band, and narrow the gap.", "With spin–orbit coupling a gap in r²SCAN+rVV10 is usually too narrow, so it needn't be nearer the real one than the gap without.", "The ground state's values with spin–orbit coupling are our DFT code's without it, plus the changes that VASP finds in r²SCAN, since our DFT code can't add it with our PAW files that hold 4f electrons in the core."], "caution": "Some of these results are doubtful; see the notes after them.", "values": {"electron_mass_mₑ": "over 50", "electron_masses_by_direction_mₑ": {"in the ab plane": "over 50", "along c": "over 50"}, "electron_density_of_states_mass_mₑ": 20, "effective_density_of_conduction_states_at_300_K_per_cm3": 2.3e+21, "conduction_bottom_at": "zone-boundary point k = (0, 1, 0.5)", "distance_to_the_next_conduction_band_eV": 0.33, "hole_mass_mₑ": 3.9, "hole_masses_by_direction_mₑ": {"in the ab plane": 3.2, "along c": 6.7}, "hole_density_of_states_mass_mₑ": 9.2, "effective_density_of_valence_states_at_300_K_per_cm3": 7e+20, "valence_top_at": "near k = (0.07, 0.33, 0.27)", "distance_to_the_next_valence_band_eV": 0.0}, "structure": {"cell": {"a": 12.034, "c": 11.432}, "sites": [["Sm", "18f", 0.0448, 0.2674, 0.6339], ["U", "3a", 0, 0, 0], ["S", "18f", 0.0312, 0.2175, 0.3942], ["S", "18f", 0.0515, 0.1981, 0.8797]], "relaxed_in": "r²SCAN+rVV10", "starting_structure": "a calculated one from the Alexandria database"}, "ground_state": {"method": "r²SCAN+rVV10", "program": "our DFT code", "energy_above_hull_meV_per_atom": 75, "magnetic_order_without_4f_moments": "none"}, "notes_on_the_results": {"notes": ["Electrons, whose edge lies at the zone-boundary point k = (0, 1, 0.5): 390 mₑ in the ab plane and 510 along c, with a harmonic mean of 430. Their density-of-states mass, with all bands and valleys, is 20.2 mₑ. At the edge's own wavevector, the next band lies 0.42 eV higher. Among the states within 0.1 eV of the edge, that vertical distance falls to about 0.33 eV.", "The gap of these bands, 0.88 eV, is well under HSE06's with spin–orbit coupling, 1.87, so their edges may be other states than the real ones, or have other shapes.", "The remaining notes are on the crystal's structure and ground state.", "The ground state's band edges weren't searched for again with spin–orbit coupling, so its gap with that may be too wide.", "At its size, the gap in r²SCAN+rVV10 is typically 20 to 40% too narrow, by our tests, and can be under half the real one."], "on_the_method": {"known_error": "We have no test on bands as narrow as its electrons' and holes', whose masses depend strongly on the functional, and whose real carriers often hop as small polarons."}}, "run_times": {"this_property": ["Our DFT code, r²SCAN+rVV10 single point with band energies, 7 runs (19 atoms, 54 k-points): from 4 s (bands at 1 k-point) to 58 s (bands at 320 k-points) on 16 vCPUs, summing to 3.0 min.", "BoltzTraP2, band interpolation and Boltzmann transport (19 atoms, 8 bands, 475 irreducible k-points): 18 s on 4 vCPUs (AMD EPYC).", "Together these used 49 vCPU-minutes."]}}